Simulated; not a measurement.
{"formula": "Cs3YTh2S6", "space_group": "C2/m", "property": "optical response and colour of a metal", "method": {"name": "r²SCAN+rVV10", "program": "dft", "known_error": "In our tests on 21 metals, its reflectance near 633 nm missed the measured one by 4 percentage points in the median, but by 19 to 28 in copper, TiN and AuAl₂, and in an earlier test by 38 in VN."}, "notes": ["The spectrum is that of independent particles, without local fields or spin–orbit coupling. The free electrons' damping isn't calculated, but taken as 0.1 eV. The transitions between bands are smeared by 0.1 eV, and their lifetimes, which would smooth peaks and dips, are left out.", "A reflectance is a flat surface's at normal incidence, and the colour is that of its mirror reflection in daylight. They and ε are means over polarisations. The film is free-standing and has that mean ε, and the sunlight is AM1.5G. The sphere is far smaller than the wavelength, and a value for a range is a mean over photon energy. The dip is the lowest clear local minimum from 390 to 750 nm, and its place is only rough.", "The lowest plasmon is taken as the first energy at which ε₁ rises through zero with an ε₂ under 2, or under 5 if that zero is sharp. The strongest peak of energy loss can lie far higher. Over 8 eV ε₁ often grazes zero, so the plasmon can be many eV wide, and another zero could have counted. Its energy hasn't been tested against measurement."], "structure": {"cell": {"a": 7.117, "b": 12.329, "c": 8.42, "beta": 106.35}, "sites": [["Cs", "2a", 0, 0, 0], ["Cs", "4g", 0, 0.3328, 0], ["Y", "2d", 0, 0.5, 0.5], ["Th", "4h", 0, 0.1666, 0.5], ["S", "4i", 0.234, 0, 0.6897], ["S", "8j", 0.2274, 0.3354, 0.6893]], "relaxed_in": "r²SCAN+rVV10", "starting_structure": "a calculated one from the Alexandria database"}, "values": {"unscreened_plasma_energy_of_free_electrons_eV": 2.53, "least_unscreened_plasma_energy_over_polarisations_eV": 1.63, "polarisation_of_plasmon_and_onset": "in the direction in which the crystal conducts best", "lowest_plasmon_eV": 12.89, "interband_onset_eV": null, "reflectance_percent": {"450 nm": 11, "550 nm": 10, "633 nm": 13, "650 nm": 13}, "permittivity_at_633_nm": {"ε1": 2.7, "ε2": 2.1}, "dip_in_reflectance": {"wavelength_nm": 510, "reflectance_percent": 9}, "interband_ε2": {"0.5 eV": 0.27, "0.75 eV": 6.2, "1 eV": 4.4, "1.25 eV": 2.4, "1.5 eV": 1.7, "2 eV": 1.9, "3 eV": 0.38, "5 eV": 5.6}, "colour_CIELAB": {"L*": 39, "a*": 7, "b*": -1, "C*": 7}, "sunlight_absorbed_by_an_opaque_piece_percent": 78, "daylight_through_a_10_nm_film_percent": 84, "width_of_hyperbolic_range_eV": 0.2, "absorption_of_a_small_sphere_in_water_um2_per_um3": {"400 to 700 nm": 5.9, "700 to 1350 nm": 16}, "mean_interband_ε2_from_800_to_2500_nm": 3.3}, "ground_state": {"method": "r²SCAN+rVV10", "program": "dft", "energy_above_hull_meV_per_atom": 42, "magnetic_order": "none"}, "notes_on_the_results": {"notes": ["The free electrons' plasma energy is 2.53 eV (2.9 along a, 2.9 along b and 1.6 perpendicular to the ab plane). The plasmon is given for light polarised in the direction in which the crystal conducts best. That polarisation's ε₁ first rises through zero at 1.26 eV, but with an ε₂ of 2.4 that is too damped to count as a plasmon. With such a loss a zero counts only if its width is under a fifth of its energy, and this one's width is 0.64 eV. The lowest zero that is sharp, or has little loss, is the plasmon at 12.89 eV.", "Up to 8 eV, the mean ε₂ of the transitions between bands has local peaks of 8.0 at 0.8 eV, 5.8 at 5.0 eV and 8.4 at 7.6 eV. For light polarised in the direction in which the crystal conducts best, the ε₂ of the transitions between bands is already over 1 at 0.3 eV, the lowest energy that is looked at, so no onset is given. But it falls under 1 higher up. Counting only energies below 5 eV, it stays there longest from 2.34 eV, and that stretch ends at 3.55 eV. A clear window, in which it stays under 1 just above the plasmon, is looked for only where the plasmon lies under 5 eV.", "At 633 nm, depending on the polarisation, the reflectance runs from 9 to 15%, a contrast of 7 points by the unrounded values.", "Between 0.5 and 5 eV, a small sphere of it in water absorbs with its most prominent peak at 1.08 eV, where its cross-section for each volume is 27 μm² per μm³ and ε is −2.2 + 3.1i for the polarisation that absorbs most. The sphere's plasmon needs ε₁ near −3.5 and a small ε₂.", "From 0.53 eV to 0.73 eV the crystal is hyperbolic: ε₁ is negative for one polarisation and positive for another, and in both larger in size than ε₂. The loss matters least at 0.60 eV, where ε is −15 + 4.3i along b and 6.6 + 1.9i perpendicular to the ab plane. Its lower end is set by the positive ε₁, and just beyond it ε is 1.6 + 1.9i perpendicular to the ab plane. Its upper end is set by the positive ε₁, and just beyond it ε is 12 + 12i perpendicular to the ab plane."]}, "run_times": {"this_property": ["r²SCAN+rVV10 single point with independent-particle optics (12 atoms, 180 k-points, 176 bands, k·p interpolation between the k-points): 29 s on 16 vCPUs (AMD EPYC)."]}}